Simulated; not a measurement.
{"series": "O K edges: added H atoms in amorphous Ga–Zn oxide (Ga:Zn = 5:1)", "what_changes": "the site", "about": "These values are gathered from the members' own records, and the series may have further members that aren't given here. A pair of members is compared in the methods that have both. The methods disagree on it if two put it in opposite orders, each by more than any stated margin, and it's otherwise too close to tell if one is within that margin. Signs are counted likewise. A percentage is null where the mean size is within the margin. Agreement between methods doesn't show that they're right.", "quantities": [{"quantity": "the edge of a hydroxyl's O at charge +1, in eV", "methods_and_checks": ["Plane-wave PAW DFT in VASP 6.6.1, with the potentials In_d, Ga_d_GW, Zn, O and H, at 450 eV, in a periodic amorphous cell of about 72 metal atoms, made self-consistent at the one k-point (¼, ¼, ¼). Each run begins with a rough one in PBEsol, which in a charged cell gives a BRMIX warning, as it starts from neutral atoms. Every run is a single point at a structure that r²SCAN relaxed in our DFT code, in a cell that a learned potential had quenched. A defect's structure is a minimum from a search about one site. It needn't be the lowest there, nor its charge the stable one. The cell has one defect for about 100 O, and a uniform background cancels any charge. Its O are matched to the perfect film's by the least movement, which also names any vacant site, and a distance from the defect is from the nearest of that site and its H. The O K edge is the absorption of X-rays by one O's 1s electron, in the dipole approximation, as the mean of three polarisations. The cell is made self-consistent, without spin, with a whole 1s electron or half of one taken from that O and from the cell, in the meta-GGA r²SCAN or LAK. With that density held, the empty levels are found at four special k-points. A line's energy is its level, plus the cost in total energy of the whole hole in the same functional, plus one constant for each method, which puts crystalline ZnO's highest peak at 537.6 eV, the median of seven published spectra, which span 1.1 eV. Lines are Gaussians, 1 eV wide at half height, and there are no vibrations or excitations of a second electron. Everything is for 528 to 548 eV. The edge is where the cross-section first reaches 0.25 Mb, the mean energy is weighted by it, and a peak is a maximum that stands out by 3% of the highest. An initial-state shift is the depth of r²SCAN's 1s level with no hole, less the mean in the perfect cell. For that, the levels of the half of the atoms that lie furthest from the defect are aligned with the perfect cell's. The O is the hydroxyl's, or at a vacancy the one within 4 Å whose level the vacancy changes most, up or down. It's compared with the O at the same site of the perfect film. A film's spectrum would be the mean over all its O. The initial-state shifts aren't corrected for the charged defect's periodic images or background. In, Ga and Zn count as bonded to O within 2.65, 2.35 and 2.5 Å, and to H within 2.45, 2.2 and 2.25, and H to O within 1.3. At three sites in r²SCAN with a whole hole, a 3×3×3 mesh in place of the four k-points changed the cross-section by 1% on average, and moved the edge and peaks by at most 0.1 eV, though a faint peak can come or go. No larger cell was tried, and no second code has repeated a spectrum. Six measured peaks of crystalline β-Ga₂O₃, In₂O₃ and Mg(OH)₂ were compared with our nearest ones. On the scale that we had fixed beforehand, from the highest peaks of ZnO and MgO, r²SCAN's with a whole hole were 1.0 eV off on average, or 30% of the peaks' spacing, which misses our bar of 15%. That matched different peaks of MgO, so after seeing the spectra we set the scale here on ZnO alone. On it the miss is 0.5 eV (15%) with a whole hole in either functional, which is no fresh test. Half a hole does as well on the oxides, but gives no separate first peak in the hydroxide. The heights weren't checked, and we found no measured spectrum of a film like these or of a defect."], "members": [{"member": "cell 1, site 122, O 159 (Ga3)", "note": "Its form leaves a lasting rearrangement of the film.", "r²SCAN, whole hole": 534.2, "r²SCAN, half a hole": 534.46, "LAK, whole hole": 534.19}, {"member": "cell 1, site 136, O 127 (Ga2)", "note": "Its form leaves a lasting rearrangement of the film.", "r²SCAN, whole hole": 534.44, "r²SCAN, half a hole": 534.69, "LAK, whole hole": 534.51}, {"member": "cell 1, site 151, O 168 (Ga2)", "r²SCAN, whole hole": 534.18, "r²SCAN, half a hole": 534.31, "LAK, whole hole": 534.29}, {"member": "cell 1, site 154, O 117 (GaZn)", "note": "Its form leaves a lasting rearrangement of the film.", "r²SCAN, whole hole": 533.83, "r²SCAN, half a hole": 534.09, "LAK, whole hole": 533.76}, {"member": "cell 2, site 108, O 134 (Ga2)", "r²SCAN, whole hole": 534.26, "r²SCAN, half a hole": 534.61, "LAK, whole hole": 534.3}, {"member": "cell 2, site 115, O 101 (Ga2)", "r²SCAN, whole hole": 534.14, "r²SCAN, half a hole": 534.3, "LAK, whole hole": 534.17}, {"member": "cell 2, site 131, O 109 (Ga2)", "r²SCAN, whole hole": 534.05, "r²SCAN, half a hole": 534.29, "LAK, whole hole": 533.98}, {"member": "cell 2, site 161, O 153 (Ga2Zn)", "r²SCAN, whole hole": 533.83, "r²SCAN, half a hole": 534.14, "LAK, whole hole": 533.65}, {"member": "cell 3, site 145, O 94 (Ga2)", "note": "Its form leaves a lasting rearrangement of the film.", "r²SCAN, whole hole": 533.95, "r²SCAN, half a hole": 534.23, "LAK, whole hole": 533.92}, {"member": "cell 3, site 147, O 173 (GaZn)", "r²SCAN, whole hole": 533.8, "r²SCAN, half a hole": 534.01, "LAK, whole hole": 533.83}, {"member": "cell 3, site 162, O 166 (Ga2)", "r²SCAN, whole hole": 534.25, "r²SCAN, half a hole": 534.5, "LAK, whole hole": 534.32}, {"member": "cell 3, site 92, O 90 (Ga2)", "r²SCAN, whole hole": 534.65, "r²SCAN, half a hole": 535.0, "LAK, whole hole": 534.6}, {"member": "cell 4, site 130, O 90 (Ga2)", "note": "Its form lies over another that a wider search found at its site.", "r²SCAN, whole hole": 534.25, "r²SCAN, half a hole": 534.4, "LAK, whole hole": 534.25}, {"member": "cell 4, site 147, O 137 (Ga2)", "note": "Its form lies over another that a wider search found at its site.", "r²SCAN, whole hole": 534.43, "r²SCAN, half a hole": 534.45, "LAK, whole hole": 534.51}, {"member": "cell 4, site 165, O 134 (Ga2)", "r²SCAN, whole hole": 534.3, "r²SCAN, half a hole": 534.84, "LAK, whole hole": 534.32}, {"member": "cell 4, site 169, O 127 (Ga2)", "note": "Its form lies over another that a wider search found at its site.", "r²SCAN, whole hole": 533.64, "r²SCAN, half a hole": 533.96, "LAK, whole hole": 533.59}, {"member": "cell 4, site 169, from a later search, O 169 (Ga2)", "note": "Its form leaves a lasting rearrangement of the film.", "r²SCAN, whole hole": 533.61, "r²SCAN, half a hole": 533.8, "LAK, whole hole": 533.61}, {"member": "cell 5, site 133, O 116 (Ga2Zn)", "note": "Its form leaves a lasting rearrangement of the film.", "r²SCAN, whole hole": 533.55, "r²SCAN, half a hole": 534.11, "LAK, whole hole": 533.43}, {"member": "cell 5, site 145, O 86 (Ga2)", "r²SCAN, whole hole": 534.61, "r²SCAN, half a hole": 534.83, "LAK, whole hole": 534.61}, {"member": "cell 5, site 72, O 77 (Ga2)", "r²SCAN, whole hole": 534.45, "r²SCAN, half a hole": 534.79, "LAK, whole hole": 534.45}, {"member": "cell 5, site 85, O 135 (Ga2)", "r²SCAN, whole hole": 533.3, "r²SCAN, half a hole": 533.44, "LAK, whole hole": 533.25}, {"member": "cell 6, site 113, O 168 (GaZn2)", "r²SCAN, whole hole": 534.31, "r²SCAN, half a hole": 534.51, "LAK, whole hole": 534.35}, {"member": "cell 6, site 129, O 95 (Ga2)", "r²SCAN, whole hole": 534.15, "r²SCAN, half a hole": 534.28, "LAK, whole hole": 534.23}, {"member": "cell 6, site 141, O 108 (Ga2)", "r²SCAN, whole hole": 534.5, "r²SCAN, half a hole": 534.64, "LAK, whole hole": 534.56}, {"member": "cell 6, site 142, O 155 (Ga2Zn)", "r²SCAN, whole hole": 533.56, "r²SCAN, half a hole": 533.69, "LAK, whole hole": 533.58}, {"member": "cell 7, site 167, O 143 (Ga2)", "r²SCAN, whole hole": 534.67, "r²SCAN, half a hole": 534.86, "LAK, whole hole": 534.63}, {"member": "cell 7, site 171, O 148 (Ga2)", "note": "Its form leaves a lasting rearrangement of the film.", "r²SCAN, whole hole": 534.39, "r²SCAN, half a hole": 534.56, "LAK, whole hole": 534.43}, {"member": "cell 7, site 72, O 99 (Ga2)", "note": "Its form leaves a lasting rearrangement of the film.", "r²SCAN, whole hole": 533.61, "r²SCAN, half a hole": 533.75, "LAK, whole hole": 533.67}, {"member": "cell 7, site 93, O 130 (Ga2)", "r²SCAN, whole hole": 534.11, "r²SCAN, half a hole": 534.36, "LAK, whole hole": 534.14}, {"member": "cell 8, site 132, O 130 (Ga2)", "r²SCAN, whole hole": 534.91, "r²SCAN, half a hole": 535.28, "LAK, whole hole": 534.89}, {"member": "cell 8, site 133, O 140 (Ga2)", "note": "Its form lies over another that a wider search found at its site.", "r²SCAN, whole hole": 534.17, "r²SCAN, half a hole": 534.28, "LAK, whole hole": 534.23}, {"member": "cell 8, site 146, O 112 (GaZn)", "r²SCAN, whole hole": 533.95, "r²SCAN, half a hole": 534.25, "LAK, whole hole": 533.97}, {"member": "cell 8, site 161, O 148 (GaZn)", "r²SCAN, whole hole": 533.43, "r²SCAN, half a hole": 533.56, "LAK, whole hole": 533.38}], "agreement": {"margin": 0.1, "all methods": {"on_each_member's_sign": {"agree": 33, "disagree": 0}, "on_each_pair's_order": {"agree": 400, "disagree": 11, "too_close_to_tell": 117}}, "r²SCAN, half a hole against r²SCAN, whole hole": {"on_each_member's_sign": {"agree": 33, "disagree": 0}, "on_each_pair's_order": {"agree": 420, "disagree": 4, "too_close_to_tell": 104}, "mean_difference": 0.236, "mean_absolute_difference_as_percent_of_the_mean_size": 0.0, "mean_absolute_difference_in_changes_between_members_as_percent_of_their_mean_size": 27.8}, "LAK, whole hole against r²SCAN, whole hole": {"on_each_member's_sign": {"agree": 33, "disagree": 0}, "on_each_pair's_order": {"agree": 437, "disagree": 0, "too_close_to_tell": 91}, "mean_difference": 0.00364, "mean_absolute_difference_as_percent_of_the_mean_size": 0.0, "mean_absolute_difference_in_changes_between_members_as_percent_of_their_mean_size": 15.2}}}, {"quantity": "the mean energy of a hydroxyl's O at charge +1, in eV", "methods_and_checks": ["Plane-wave PAW DFT in VASP 6.6.1, with the potentials In_d, Ga_d_GW, Zn, O and H, at 450 eV, in a periodic amorphous cell of about 72 metal atoms, made self-consistent at the one k-point (¼, ¼, ¼). Each run begins with a rough one in PBEsol, which in a charged cell gives a BRMIX warning, as it starts from neutral atoms. Every run is a single point at a structure that r²SCAN relaxed in our DFT code, in a cell that a learned potential had quenched. A defect's structure is a minimum from a search about one site. It needn't be the lowest there, nor its charge the stable one. The cell has one defect for about 100 O, and a uniform background cancels any charge. Its O are matched to the perfect film's by the least movement, which also names any vacant site, and a distance from the defect is from the nearest of that site and its H. The O K edge is the absorption of X-rays by one O's 1s electron, in the dipole approximation, as the mean of three polarisations. The cell is made self-consistent, without spin, with a whole 1s electron or half of one taken from that O and from the cell, in the meta-GGA r²SCAN or LAK. With that density held, the empty levels are found at four special k-points. A line's energy is its level, plus the cost in total energy of the whole hole in the same functional, plus one constant for each method, which puts crystalline ZnO's highest peak at 537.6 eV, the median of seven published spectra, which span 1.1 eV. Lines are Gaussians, 1 eV wide at half height, and there are no vibrations or excitations of a second electron. Everything is for 528 to 548 eV. The edge is where the cross-section first reaches 0.25 Mb, the mean energy is weighted by it, and a peak is a maximum that stands out by 3% of the highest. An initial-state shift is the depth of r²SCAN's 1s level with no hole, less the mean in the perfect cell. For that, the levels of the half of the atoms that lie furthest from the defect are aligned with the perfect cell's. The O is the hydroxyl's, or at a vacancy the one within 4 Å whose level the vacancy changes most, up or down. It's compared with the O at the same site of the perfect film. A film's spectrum would be the mean over all its O. The initial-state shifts aren't corrected for the charged defect's periodic images or background. In, Ga and Zn count as bonded to O within 2.65, 2.35 and 2.5 Å, and to H within 2.45, 2.2 and 2.25, and H to O within 1.3. At three sites in r²SCAN with a whole hole, a 3×3×3 mesh in place of the four k-points changed the cross-section by 1% on average, and moved the edge and peaks by at most 0.1 eV, though a faint peak can come or go. No larger cell was tried, and no second code has repeated a spectrum. Six measured peaks of crystalline β-Ga₂O₃, In₂O₃ and Mg(OH)₂ were compared with our nearest ones. On the scale that we had fixed beforehand, from the highest peaks of ZnO and MgO, r²SCAN's with a whole hole were 1.0 eV off on average, or 30% of the peaks' spacing, which misses our bar of 15%. That matched different peaks of MgO, so after seeing the spectra we set the scale here on ZnO alone. On it the miss is 0.5 eV (15%) with a whole hole in either functional, which is no fresh test. Half a hole does as well on the oxides, but gives no separate first peak in the hydroxide. The heights weren't checked, and we found no measured spectrum of a film like these or of a defect."], "members": [{"member": "cell 1, site 122, O 159 (Ga3)", "note": "Its form leaves a lasting rearrangement of the film.", "r²SCAN, whole hole": 539.68, "r²SCAN, half a hole": 540.41, "LAK, whole hole": 539.67}, {"member": "cell 1, site 136, O 127 (Ga2)", "note": "Its form leaves a lasting rearrangement of the film.", "r²SCAN, whole hole": 539.85, "r²SCAN, half a hole": 540.75, "LAK, whole hole": 539.86}, {"member": "cell 1, site 151, O 168 (Ga2)", "r²SCAN, whole hole": 540.13, "r²SCAN, half a hole": 540.92, "LAK, whole hole": 540.17}, {"member": "cell 1, site 154, O 117 (GaZn)", "note": "Its form leaves a lasting rearrangement of the film.", "r²SCAN, whole hole": 539.64, "r²SCAN, half a hole": 540.53, "LAK, whole hole": 539.55}, {"member": "cell 2, site 108, O 134 (Ga2)", "r²SCAN, whole hole": 540.01, "r²SCAN, half a hole": 540.83, "LAK, whole hole": 540.05}, {"member": "cell 2, site 115, O 101 (Ga2)", "r²SCAN, whole hole": 540.13, "r²SCAN, half a hole": 540.92, "LAK, whole hole": 540.14}, {"member": "cell 2, site 131, O 109 (Ga2)", "r²SCAN, whole hole": 539.3, "r²SCAN, half a hole": 540.14, "LAK, whole hole": 539.27}, {"member": "cell 2, site 161, O 153 (Ga2Zn)", "r²SCAN, whole hole": 539.59, "r²SCAN, half a hole": 540.41, "LAK, whole hole": 539.53}, {"member": "cell 3, site 145, O 94 (Ga2)", "note": "Its form leaves a lasting rearrangement of the film.", "r²SCAN, whole hole": 539.8, "r²SCAN, half a hole": 540.62, "LAK, whole hole": 539.76}, {"member": "cell 3, site 147, O 173 (GaZn)", "r²SCAN, whole hole": 539.33, "r²SCAN, half a hole": 540.15, "LAK, whole hole": 539.32}, {"member": "cell 3, site 162, O 166 (Ga2)", "r²SCAN, whole hole": 540.1, "r²SCAN, half a hole": 540.95, "LAK, whole hole": 540.12}, {"member": "cell 3, site 92, O 90 (Ga2)", "r²SCAN, whole hole": 539.49, "r²SCAN, half a hole": 540.27, "LAK, whole hole": 539.4}, {"member": "cell 4, site 130, O 90 (Ga2)", "note": "Its form lies over another that a wider search found at its site.", "r²SCAN, whole hole": 539.88, "r²SCAN, half a hole": 540.64, "LAK, whole hole": 539.83}, {"member": "cell 4, site 147, O 137 (Ga2)", "note": "Its form lies over another that a wider search found at its site.", "r²SCAN, whole hole": 539.62, "r²SCAN, half a hole": 540.44, "LAK, whole hole": 539.66}, {"member": "cell 4, site 165, O 134 (Ga2)", "r²SCAN, whole hole": 539.83, "r²SCAN, half a hole": 540.78, "LAK, whole hole": 539.8}, {"member": "cell 4, site 169, O 127 (Ga2)", "note": "Its form lies over another that a wider search found at its site.", "r²SCAN, whole hole": 539.12, "r²SCAN, half a hole": 539.92, "LAK, whole hole": 539.09}, {"member": "cell 4, site 169, from a later search, O 169 (Ga2)", "note": "Its form leaves a lasting rearrangement of the film.", "r²SCAN, whole hole": 540.01, "r²SCAN, half a hole": 540.73, "LAK, whole hole": 539.98}, {"member": "cell 5, site 133, O 116 (Ga2Zn)", "note": "Its form leaves a lasting rearrangement of the film.", "r²SCAN, whole hole": 539.3, "r²SCAN, half a hole": 540.16, "LAK, whole hole": 539.28}, {"member": "cell 5, site 145, O 86 (Ga2)", "r²SCAN, whole hole": 539.66, "r²SCAN, half a hole": 540.54, "LAK, whole hole": 539.64}, {"member": "cell 5, site 72, O 77 (Ga2)", "r²SCAN, whole hole": 539.79, "r²SCAN, half a hole": 540.73, "LAK, whole hole": 539.77}, {"member": "cell 5, site 85, O 135 (Ga2)", "r²SCAN, whole hole": 540.12, "r²SCAN, half a hole": 540.8, "LAK, whole hole": 540.14}, {"member": "cell 6, site 113, O 168 (GaZn2)", "r²SCAN, whole hole": 539.82, "r²SCAN, half a hole": 540.65, "LAK, whole hole": 539.83}, {"member": "cell 6, site 129, O 95 (Ga2)", "r²SCAN, whole hole": 539.58, "r²SCAN, half a hole": 540.4, "LAK, whole hole": 539.6}, {"member": "cell 6, site 141, O 108 (Ga2)", "r²SCAN, whole hole": 539.71, "r²SCAN, half a hole": 540.57, "LAK, whole hole": 539.72}, {"member": "cell 6, site 142, O 155 (Ga2Zn)", "r²SCAN, whole hole": 539.28, "r²SCAN, half a hole": 540.0, "LAK, whole hole": 539.26}, {"member": "cell 7, site 167, O 143 (Ga2)", "r²SCAN, whole hole": 539.65, "r²SCAN, half a hole": 540.52, "LAK, whole hole": 539.61}, {"member": "cell 7, site 171, O 148 (Ga2)", "note": "Its form leaves a lasting rearrangement of the film.", "r²SCAN, whole hole": 539.67, "r²SCAN, half a hole": 540.59, "LAK, whole hole": 539.65}, {"member": "cell 7, site 72, O 99 (Ga2)", "note": "Its form leaves a lasting rearrangement of the film.", "r²SCAN, whole hole": 539.85, "r²SCAN, half a hole": 540.56, "LAK, whole hole": 539.85}, {"member": "cell 7, site 93, O 130 (Ga2)", "r²SCAN, whole hole": 540.07, "r²SCAN, half a hole": 540.96, "LAK, whole hole": 540.07}, {"member": "cell 8, site 132, O 130 (Ga2)", "r²SCAN, whole hole": 539.57, "r²SCAN, half a hole": 540.51, "LAK, whole hole": 539.51}, {"member": "cell 8, site 133, O 140 (Ga2)", "note": "Its form lies over another that a wider search found at its site.", "r²SCAN, whole hole": 539.63, "r²SCAN, half a hole": 540.39, "LAK, whole hole": 539.64}, {"member": "cell 8, site 146, O 112 (GaZn)", "r²SCAN, whole hole": 539.16, "r²SCAN, half a hole": 539.98, "LAK, whole hole": 539.1}, {"member": "cell 8, site 161, O 148 (GaZn)", "r²SCAN, whole hole": 539.72, "r²SCAN, half a hole": 540.45, "LAK, whole hole": 539.7}], "agreement": {"margin": 0.1, "all methods": {"on_each_member's_sign": {"agree": 33, "disagree": 0}, "on_each_pair's_order": {"agree": 375, "disagree": 2, "too_close_to_tell": 151}}, "r²SCAN, half a hole against r²SCAN, whole hole": {"on_each_member's_sign": {"agree": 33, "disagree": 0}, "on_each_pair's_order": {"agree": 381, "disagree": 0, "too_close_to_tell": 147}, "mean_difference": 0.822, "mean_absolute_difference_as_percent_of_the_mean_size": 0.2, "mean_absolute_difference_in_changes_between_members_as_percent_of_their_mean_size": 25.4}, "LAK, whole hole against r²SCAN, whole hole": {"on_each_member's_sign": {"agree": 33, "disagree": 0}, "on_each_pair's_order": {"agree": 409, "disagree": 0, "too_close_to_tell": 119}, "mean_difference": -0.0158, "mean_absolute_difference_as_percent_of_the_mean_size": 0.0, "mean_absolute_difference_in_changes_between_members_as_percent_of_their_mean_size": 12.1}}}, {"quantity": "the change from the perfect film in the edge of a hydroxyl's O at charge +1, in eV", "methods_and_checks": ["Plane-wave PAW DFT in VASP 6.6.1, with the potentials In_d, Ga_d_GW, Zn, O and H, at 450 eV, in a periodic amorphous cell of about 72 metal atoms, made self-consistent at the one k-point (¼, ¼, ¼). Each run begins with a rough one in PBEsol, which in a charged cell gives a BRMIX warning, as it starts from neutral atoms. Every run is a single point at a structure that r²SCAN relaxed in our DFT code, in a cell that a learned potential had quenched. A defect's structure is a minimum from a search about one site. It needn't be the lowest there, nor its charge the stable one. The cell has one defect for about 100 O, and a uniform background cancels any charge. Its O are matched to the perfect film's by the least movement, which also names any vacant site, and a distance from the defect is from the nearest of that site and its H. The O K edge is the absorption of X-rays by one O's 1s electron, in the dipole approximation, as the mean of three polarisations. The cell is made self-consistent, without spin, with a whole 1s electron or half of one taken from that O and from the cell, in the meta-GGA r²SCAN or LAK. With that density held, the empty levels are found at four special k-points. A line's energy is its level, plus the cost in total energy of the whole hole in the same functional, plus one constant for each method, which puts crystalline ZnO's highest peak at 537.6 eV, the median of seven published spectra, which span 1.1 eV. Lines are Gaussians, 1 eV wide at half height, and there are no vibrations or excitations of a second electron. Everything is for 528 to 548 eV. The edge is where the cross-section first reaches 0.25 Mb, the mean energy is weighted by it, and a peak is a maximum that stands out by 3% of the highest. An initial-state shift is the depth of r²SCAN's 1s level with no hole, less the mean in the perfect cell. For that, the levels of the half of the atoms that lie furthest from the defect are aligned with the perfect cell's. The O is the hydroxyl's, or at a vacancy the one within 4 Å whose level the vacancy changes most, up or down. It's compared with the O at the same site of the perfect film. A film's spectrum would be the mean over all its O. The initial-state shifts aren't corrected for the charged defect's periodic images or background. In, Ga and Zn count as bonded to O within 2.65, 2.35 and 2.5 Å, and to H within 2.45, 2.2 and 2.25, and H to O within 1.3. At three sites in r²SCAN with a whole hole, a 3×3×3 mesh in place of the four k-points changed the cross-section by 1% on average, and moved the edge and peaks by at most 0.1 eV, though a faint peak can come or go. No larger cell was tried, and no second code has repeated a spectrum. Six measured peaks of crystalline β-Ga₂O₃, In₂O₃ and Mg(OH)₂ were compared with our nearest ones. On the scale that we had fixed beforehand, from the highest peaks of ZnO and MgO, r²SCAN's with a whole hole were 1.0 eV off on average, or 30% of the peaks' spacing, which misses our bar of 15%. That matched different peaks of MgO, so after seeing the spectra we set the scale here on ZnO alone. On it the miss is 0.5 eV (15%) with a whole hole in either functional, which is no fresh test. Half a hole does as well on the oxides, but gives no separate first peak in the hydroxide. The heights weren't checked, and we found no measured spectrum of a film like these or of a defect."], "members": [{"member": "cell 1, site 122, O 159 (Ga3)", "note": "Its form leaves a lasting rearrangement of the film.", "r²SCAN, whole hole": 1.68, "r²SCAN, half a hole": 1.96, "LAK, whole hole": 1.75}, {"member": "cell 1, site 136, O 127 (Ga2)", "note": "Its form leaves a lasting rearrangement of the film.", "r²SCAN, whole hole": 1.41, "r²SCAN, half a hole": 1.49, "LAK, whole hole": 1.53}, {"member": "cell 1, site 151, O 168 (Ga2)", "r²SCAN, whole hole": 1.71, "r²SCAN, half a hole": 1.83, "LAK, whole hole": 1.83}, {"member": "cell 1, site 154, O 117 (GaZn)", "note": "Its form leaves a lasting rearrangement of the film.", "r²SCAN, whole hole": 2.04, "r²SCAN, half a hole": 2.31, "LAK, whole hole": 2.06}, {"member": "cell 2, site 108, O 134 (Ga2)", "r²SCAN, whole hole": 1.53, "r²SCAN, half a hole": 1.68, "LAK, whole hole": 1.61}, {"member": "cell 2, site 115, O 101 (Ga2)", "r²SCAN, whole hole": 1.87, "r²SCAN, half a hole": 2.0, "LAK, whole hole": 1.98}, {"member": "cell 2, site 131, O 109 (Ga2)", "r²SCAN, whole hole": 1.56, "r²SCAN, half a hole": 1.71, "LAK, whole hole": 1.57}, {"member": "cell 2, site 161, O 153 (Ga2Zn)", "r²SCAN, whole hole": 1.7, "r²SCAN, half a hole": 1.92, "LAK, whole hole": 1.61}, {"member": "cell 3, site 145, O 94 (Ga2)", "note": "Its form leaves a lasting rearrangement of the film.", "r²SCAN, whole hole": 1.44, "r²SCAN, half a hole": 1.67, "LAK, whole hole": 1.52}, {"member": "cell 3, site 147, O 173 (GaZn)", "r²SCAN, whole hole": 1.68, "r²SCAN, half a hole": 1.72, "LAK, whole hole": 1.91}, {"member": "cell 3, site 162, O 166 (Ga2)", "r²SCAN, whole hole": 1.77, "r²SCAN, half a hole": 1.88, "LAK, whole hole": 1.88}, {"member": "cell 3, site 92, O 90 (Ga2)", "r²SCAN, whole hole": 3.08, "r²SCAN, half a hole": 3.08, "LAK, whole hole": 3.02}, {"member": "cell 4, site 130, O 90 (Ga2)", "note": "Its form lies over another that a wider search found at its site.", "r²SCAN, whole hole": 1.69, "r²SCAN, half a hole": 1.74, "LAK, whole hole": 1.74}, {"member": "cell 4, site 147, O 137 (Ga2)", "note": "Its form lies over another that a wider search found at its site.", "r²SCAN, whole hole": 1.93, "r²SCAN, half a hole": 1.94, "LAK, whole hole": 2.05}, {"member": "cell 4, site 165, O 134 (Ga2)", "r²SCAN, whole hole": 2.64, "r²SCAN, half a hole": 3.01, "LAK, whole hole": 2.71}, {"member": "cell 4, site 169, O 127 (Ga2)", "note": "Its form lies over another that a wider search found at its site.", "r²SCAN, whole hole": 1.33, "r²SCAN, half a hole": 1.58, "LAK, whole hole": 1.31}, {"member": "cell 4, site 169, from a later search, O 169 (Ga2)", "note": "Its form leaves a lasting rearrangement of the film.", "r²SCAN, whole hole": 0.83, "r²SCAN, half a hole": 0.9, "LAK, whole hole": 0.89}, {"member": "cell 5, site 133, O 116 (Ga2Zn)", "note": "Its form leaves a lasting rearrangement of the film.", "r²SCAN, whole hole": 1.07, "r²SCAN, half a hole": 1.66, "LAK, whole hole": 0.99}, {"member": "cell 5, site 145, O 86 (Ga2)", "r²SCAN, whole hole": 1.95, "r²SCAN, half a hole": 2.07, "LAK, whole hole": 2.05}, {"member": "cell 5, site 72, O 77 (Ga2)", "r²SCAN, whole hole": 3.07, "r²SCAN, half a hole": 3.07, "LAK, whole hole": 3.09}, {"member": "cell 5, site 85, O 135 (Ga2)", "r²SCAN, whole hole": 1.72, "r²SCAN, half a hole": 1.79, "LAK, whole hole": 1.81}, {"member": "cell 6, site 113, O 168 (GaZn2)", "r²SCAN, whole hole": 1.98, "r²SCAN, half a hole": 2.07, "LAK, whole hole": 2.1}, {"member": "cell 6, site 129, O 95 (Ga2)", "r²SCAN, whole hole": 1.7, "r²SCAN, half a hole": 1.68, "LAK, whole hole": 1.82}, {"member": "cell 6, site 141, O 108 (Ga2)", "r²SCAN, whole hole": 2.33, "r²SCAN, half a hole": 2.22, "LAK, whole hole": 2.41}, {"member": "cell 6, site 142, O 155 (Ga2Zn)", "r²SCAN, whole hole": 1.72, "r²SCAN, half a hole": 1.67, "LAK, whole hole": 1.83}, {"member": "cell 7, site 167, O 143 (Ga2)", "r²SCAN, whole hole": 2.53, "r²SCAN, half a hole": 2.59, "LAK, whole hole": 2.54}, {"member": "cell 7, site 171, O 148 (Ga2)", "note": "Its form leaves a lasting rearrangement of the film.", "r²SCAN, whole hole": 1.66, "r²SCAN, half a hole": 1.79, "LAK, whole hole": 1.76}, {"member": "cell 7, site 72, O 99 (Ga2)", "note": "Its form leaves a lasting rearrangement of the film.", "r²SCAN, whole hole": 1.49, "r²SCAN, half a hole": 1.61, "LAK, whole hole": 1.62}, {"member": "cell 7, site 93, O 130 (Ga2)", "r²SCAN, whole hole": 1.59, "r²SCAN, half a hole": 1.57, "LAK, whole hole": 1.7}, {"member": "cell 8, site 132, O 130 (Ga2)", "r²SCAN, whole hole": 2.38, "r²SCAN, half a hole": 2.53, "LAK, whole hole": 2.46}, {"member": "cell 8, site 133, O 140 (Ga2)", "note": "Its form lies over another that a wider search found at its site.", "r²SCAN, whole hole": 1.53, "r²SCAN, half a hole": 1.6, "LAK, whole hole": 1.63}, {"member": "cell 8, site 146, O 112 (GaZn)", "r²SCAN, whole hole": 1.68, "r²SCAN, half a hole": 1.75, "LAK, whole hole": 1.77}, {"member": "cell 8, site 161, O 148 (GaZn)", "r²SCAN, whole hole": 0.96, "r²SCAN, half a hole": 1.14, "LAK, whole hole": 1.06}], "agreement": {"margin": 0.1, "all methods": {"on_each_member's_sign": {"agree": 33, "disagree": 0}, "on_each_pair's_order": {"agree": 372, "disagree": 10, "too_close_to_tell": 146}}, "r²SCAN, half a hole against r²SCAN, whole hole": {"on_each_member's_sign": {"agree": 33, "disagree": 0}, "on_each_pair's_order": {"agree": 387, "disagree": 1, "too_close_to_tell": 140}, "mean_difference": 0.121, "mean_absolute_difference_as_percent_of_the_mean_size": 7.4, "mean_absolute_difference_in_changes_between_members_as_percent_of_their_mean_size": 25.6}, "LAK, whole hole against r²SCAN, whole hole": {"on_each_member's_sign": {"agree": 33, "disagree": 0}, "on_each_pair's_order": {"agree": 425, "disagree": 0, "too_close_to_tell": 103}, "mean_difference": 0.0715, "mean_absolute_difference_as_percent_of_the_mean_size": 4.8, "mean_absolute_difference_in_changes_between_members_as_percent_of_their_mean_size": 12.7}}}, {"quantity": "the change from the perfect film in the mean energy of a hydroxyl's O at charge +1, in eV", "methods_and_checks": ["Plane-wave PAW DFT in VASP 6.6.1, with the potentials In_d, Ga_d_GW, Zn, O and H, at 450 eV, in a periodic amorphous cell of about 72 metal atoms, made self-consistent at the one k-point (¼, ¼, ¼). Each run begins with a rough one in PBEsol, which in a charged cell gives a BRMIX warning, as it starts from neutral atoms. Every run is a single point at a structure that r²SCAN relaxed in our DFT code, in a cell that a learned potential had quenched. A defect's structure is a minimum from a search about one site. It needn't be the lowest there, nor its charge the stable one. The cell has one defect for about 100 O, and a uniform background cancels any charge. Its O are matched to the perfect film's by the least movement, which also names any vacant site, and a distance from the defect is from the nearest of that site and its H. The O K edge is the absorption of X-rays by one O's 1s electron, in the dipole approximation, as the mean of three polarisations. The cell is made self-consistent, without spin, with a whole 1s electron or half of one taken from that O and from the cell, in the meta-GGA r²SCAN or LAK. With that density held, the empty levels are found at four special k-points. A line's energy is its level, plus the cost in total energy of the whole hole in the same functional, plus one constant for each method, which puts crystalline ZnO's highest peak at 537.6 eV, the median of seven published spectra, which span 1.1 eV. Lines are Gaussians, 1 eV wide at half height, and there are no vibrations or excitations of a second electron. Everything is for 528 to 548 eV. The edge is where the cross-section first reaches 0.25 Mb, the mean energy is weighted by it, and a peak is a maximum that stands out by 3% of the highest. An initial-state shift is the depth of r²SCAN's 1s level with no hole, less the mean in the perfect cell. For that, the levels of the half of the atoms that lie furthest from the defect are aligned with the perfect cell's. The O is the hydroxyl's, or at a vacancy the one within 4 Å whose level the vacancy changes most, up or down. It's compared with the O at the same site of the perfect film. A film's spectrum would be the mean over all its O. The initial-state shifts aren't corrected for the charged defect's periodic images or background. In, Ga and Zn count as bonded to O within 2.65, 2.35 and 2.5 Å, and to H within 2.45, 2.2 and 2.25, and H to O within 1.3. At three sites in r²SCAN with a whole hole, a 3×3×3 mesh in place of the four k-points changed the cross-section by 1% on average, and moved the edge and peaks by at most 0.1 eV, though a faint peak can come or go. No larger cell was tried, and no second code has repeated a spectrum. Six measured peaks of crystalline β-Ga₂O₃, In₂O₃ and Mg(OH)₂ were compared with our nearest ones. On the scale that we had fixed beforehand, from the highest peaks of ZnO and MgO, r²SCAN's with a whole hole were 1.0 eV off on average, or 30% of the peaks' spacing, which misses our bar of 15%. That matched different peaks of MgO, so after seeing the spectra we set the scale here on ZnO alone. On it the miss is 0.5 eV (15%) with a whole hole in either functional, which is no fresh test. Half a hole does as well on the oxides, but gives no separate first peak in the hydroxide. The heights weren't checked, and we found no measured spectrum of a film like these or of a defect."], "members": [{"member": "cell 1, site 122, O 159 (Ga3)", "note": "Its form leaves a lasting rearrangement of the film.", "r²SCAN, whole hole": 0.91, "r²SCAN, half a hole": 1.23, "LAK, whole hole": 0.9}, {"member": "cell 1, site 136, O 127 (Ga2)", "note": "Its form leaves a lasting rearrangement of the film.", "r²SCAN, whole hole": 0.95, "r²SCAN, half a hole": 1.32, "LAK, whole hole": 0.99}, {"member": "cell 1, site 151, O 168 (Ga2)", "r²SCAN, whole hole": 1.15, "r²SCAN, half a hole": 1.49, "LAK, whole hole": 1.18}, {"member": "cell 1, site 154, O 117 (GaZn)", "note": "Its form leaves a lasting rearrangement of the film.", "r²SCAN, whole hole": 0.93, "r²SCAN, half a hole": 1.5, "LAK, whole hole": 0.92}, {"member": "cell 2, site 108, O 134 (Ga2)", "r²SCAN, whole hole": 1.43, "r²SCAN, half a hole": 1.79, "LAK, whole hole": 1.48}, {"member": "cell 2, site 115, O 101 (Ga2)", "r²SCAN, whole hole": 0.86, "r²SCAN, half a hole": 1.33, "LAK, whole hole": 0.88}, {"member": "cell 2, site 131, O 109 (Ga2)", "r²SCAN, whole hole": 0.9, "r²SCAN, half a hole": 1.31, "LAK, whole hole": 0.93}, {"member": "cell 2, site 161, O 153 (Ga2Zn)", "r²SCAN, whole hole": 0.34, "r²SCAN, half a hole": 0.79, "LAK, whole hole": 0.37}, {"member": "cell 3, site 145, O 94 (Ga2)", "note": "Its form leaves a lasting rearrangement of the film.", "r²SCAN, whole hole": 1.05, "r²SCAN, half a hole": 1.44, "LAK, whole hole": 1.08}, {"member": "cell 3, site 147, O 173 (GaZn)", "r²SCAN, whole hole": 0.5, "r²SCAN, half a hole": 0.98, "LAK, whole hole": 0.54}, {"member": "cell 3, site 162, O 166 (Ga2)", "r²SCAN, whole hole": 1.77, "r²SCAN, half a hole": 2.18, "LAK, whole hole": 1.83}, {"member": "cell 3, site 92, O 90 (Ga2)", "r²SCAN, whole hole": 1.19, "r²SCAN, half a hole": 1.67, "LAK, whole hole": 1.12}, {"member": "cell 4, site 130, O 90 (Ga2)", "note": "Its form lies over another that a wider search found at its site.", "r²SCAN, whole hole": 1.09, "r²SCAN, half a hole": 1.5, "LAK, whole hole": 1.08}, {"member": "cell 4, site 147, O 137 (Ga2)", "note": "Its form lies over another that a wider search found at its site.", "r²SCAN, whole hole": 0.71, "r²SCAN, half a hole": 1.1, "LAK, whole hole": 0.77}, {"member": "cell 4, site 165, O 134 (Ga2)", "r²SCAN, whole hole": 1.01, "r²SCAN, half a hole": 1.53, "LAK, whole hole": 1.04}, {"member": "cell 4, site 169, O 127 (Ga2)", "note": "Its form lies over another that a wider search found at its site.", "r²SCAN, whole hole": 0.72, "r²SCAN, half a hole": 1.11, "LAK, whole hole": 0.73}, {"member": "cell 4, site 169, from a later search, O 169 (Ga2)", "note": "Its form leaves a lasting rearrangement of the film.", "r²SCAN, whole hole": 1.13, "r²SCAN, half a hole": 1.36, "LAK, whole hole": 1.15}, {"member": "cell 5, site 133, O 116 (Ga2Zn)", "note": "Its form leaves a lasting rearrangement of the film.", "r²SCAN, whole hole": 0.73, "r²SCAN, half a hole": 1.16, "LAK, whole hole": 0.73}, {"member": "cell 5, site 145, O 86 (Ga2)", "r²SCAN, whole hole": 0.94, "r²SCAN, half a hole": 1.35, "LAK, whole hole": 0.95}, {"member": "cell 5, site 72, O 77 (Ga2)", "r²SCAN, whole hole": 1.27, "r²SCAN, half a hole": 1.79, "LAK, whole hole": 1.31}, {"member": "cell 5, site 85, O 135 (Ga2)", "r²SCAN, whole hole": 1.29, "r²SCAN, half a hole": 1.66, "LAK, whole hole": 1.32}, {"member": "cell 6, site 113, O 168 (GaZn2)", "r²SCAN, whole hole": 0.98, "r²SCAN, half a hole": 1.34, "LAK, whole hole": 1.03}, {"member": "cell 6, site 129, O 95 (Ga2)", "r²SCAN, whole hole": 1.01, "r²SCAN, half a hole": 1.38, "LAK, whole hole": 1.06}, {"member": "cell 6, site 141, O 108 (Ga2)", "r²SCAN, whole hole": 1.16, "r²SCAN, half a hole": 1.57, "LAK, whole hole": 1.2}, {"member": "cell 6, site 142, O 155 (Ga2Zn)", "r²SCAN, whole hole": 0.64, "r²SCAN, half a hole": 1.06, "LAK, whole hole": 0.71}, {"member": "cell 7, site 167, O 143 (Ga2)", "r²SCAN, whole hole": 1.35, "r²SCAN, half a hole": 1.77, "LAK, whole hole": 1.34}, {"member": "cell 7, site 171, O 148 (Ga2)", "note": "Its form leaves a lasting rearrangement of the film.", "r²SCAN, whole hole": 0.86, "r²SCAN, half a hole": 1.26, "LAK, whole hole": 0.88}, {"member": "cell 7, site 72, O 99 (Ga2)", "note": "Its form leaves a lasting rearrangement of the film.", "r²SCAN, whole hole": 0.97, "r²SCAN, half a hole": 1.3, "LAK, whole hole": 1.02}, {"member": "cell 7, site 93, O 130 (Ga2)", "r²SCAN, whole hole": 1.13, "r²SCAN, half a hole": 1.5, "LAK, whole hole": 1.17}, {"member": "cell 8, site 132, O 130 (Ga2)", "r²SCAN, whole hole": 0.73, "r²SCAN, half a hole": 1.17, "LAK, whole hole": 0.73}, {"member": "cell 8, site 133, O 140 (Ga2)", "note": "Its form lies over another that a wider search found at its site.", "r²SCAN, whole hole": 0.8, "r²SCAN, half a hole": 1.17, "LAK, whole hole": 0.82}, {"member": "cell 8, site 146, O 112 (GaZn)", "r²SCAN, whole hole": 0.64, "r²SCAN, half a hole": 1.02, "LAK, whole hole": 0.65}, {"member": "cell 8, site 161, O 148 (GaZn)", "r²SCAN, whole hole": 1.19, "r²SCAN, half a hole": 1.52, "LAK, whole hole": 1.24}], "agreement": {"margin": 0.1, "all methods": {"on_each_member's_sign": {"agree": 33, "disagree": 0}, "on_each_pair's_order": {"agree": 373, "disagree": 5, "too_close_to_tell": 150}}, "r²SCAN, half a hole against r²SCAN, whole hole": {"on_each_member's_sign": {"agree": 33, "disagree": 0}, "on_each_pair's_order": {"agree": 383, "disagree": 2, "too_close_to_tell": 143}, "mean_difference": 0.404, "mean_absolute_difference_as_percent_of_the_mean_size": 41.2, "mean_absolute_difference_in_changes_between_members_as_percent_of_their_mean_size": 22.7}, "LAK, whole hole against r²SCAN, whole hole": {"on_each_member's_sign": {"agree": 33, "disagree": 0}, "on_each_pair's_order": {"agree": 409, "disagree": 0, "too_close_to_tell": 119}, "mean_difference": 0.0248, "mean_absolute_difference_as_percent_of_the_mean_size": 3.2, "mean_absolute_difference_in_changes_between_members_as_percent_of_their_mean_size": 9.5}}}]}